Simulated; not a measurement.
{"formula": "UNp2F11", "space_group": "Ibam", "property": "orbital make-up of the electronic states", "method": {"name": "r²SCAN+U (U = 1 eV on uranium and 1 eV on Np), with Löwdin's projections of the states", "program": "dft", "known_error": "We haven't tested it with a U on an f shell, and without a U another choice of orbitals often changes a share by 10 to 60% of itself, and typically moves a centre by 0.1 eV, or by 0.3 for an early metal's d and 0.7 for a metal's p."}, "notes": ["The DFT code projects the states on free atoms' orbitals, made orthogonal by Löwdin's method, and our own script averages over energy, so counts and shares are approximate.", "A shell's centre is the mean energy of the middle 80% of its filled states, over all its element's atoms, and its marks are the means around their 10% and 90% points. Its count includes its share of the bonds, so a formally empty shell has one too.", "What a shell has below the lowest energy that is counted, as in the 2s bands of N, O and F, is left out, so its count can be short.", "Energies are from the Fermi level, and states are counted down to −12 eV. A shell may have gaps between its marks, so its centre is a mean and needn't be a level. Weight in a distant band can pull a mark far out, and the centre too.", "The U lowers the filled states of the shell that it acts on and raises the empty ones, so these figures depend on its size.", "In reality the 5f states of U and Np are much changed by spin–orbit coupling and by correlation, which are left out, so their figures are only a rough guide.", "Densities of states are of both spins, and are converged to about 5%, except beside narrow peaks and in dips. Those at the Fermi level are averaged over about 0.1 eV, so beside a steep edge they take in its tail.", "The rest of the states lies in shells that aren't named, such as most elements' outer s, or in no orbital, as between the atoms. Most metals' empty p shells aren't projected on, so their neighbours' counts and shares take in part of that weight.", "The d shells of U and Np are wide enough to take in part of the neighbours' states, so their weight in the filled states and at the Fermi level can be too high.", "The remaining notes are on the crystal's structure and ground state.", "The ground state's moments on uranium and neptunium are the spins alone, without the orbital moments that spin–orbit coupling brings. The real moments on uranium and neptunium, and their order, may be quite different, or they may vanish.", "r²SCAN+U can choose the wrong magnetic order, or give one to a crystal that really has none."], "caution": "The crystal's structure or ground state is in some doubt; see the notes after the results.", "structure": {"cell": {"a": 8.401, "b": 10.71, "c": 11.098}, "sites": [["U", "4a", 0, 0, 0.25], ["Np", "8j", 0.1417, 0.3193, 0], ["F", "4d", 0.5, 0, 0], ["F", "8j", 0.1303, 0.7159, 0], ["F", "16k", 0.09, 0.1692, 0.1432], ["F", "16k", 0.2147, 0.0688, 0.3605]], "relaxed_in": "r²SCAN+U (U = 1 eV on uranium and 1 eV on Np)", "starting_structure": "a calculated one from the Alexandria database"}, "values": {"filled_shells": {"U 6d": {"electrons_per_atom": 1.1, "centre_eV": -6.72, "lower_mark_eV": -7.3, "upper_mark_eV": -5.7}, "U 5f": {"electrons_per_atom": 2.5, "centre_eV": -2.23, "lower_mark_eV": -6.0, "upper_mark_eV": -1.1}, "Np 6d": {"electrons_per_atom": 1.0, "centre_eV": -6.44, "lower_mark_eV": -7.3, "upper_mark_eV": -5.3}, "Np 5f": {"electrons_per_atom": 3.8, "centre_eV": -1.52, "lower_mark_eV": -4.8, "upper_mark_eV": -0.5}, "F 2p": {"electrons_per_atom": 5.5, "centre_eV": -5.63, "lower_mark_eV": -7.0, "upper_mark_eV": -4.7}}, "states_at_the_fermi_level_per_eV_per_atom": 0.37, "mean_states_per_eV_per_atom_in_ranges_from_the_fermi_level": {"−1.5 to 0 eV": 0.39, "−0.3 to 0 eV": 0.24, "0 to 0.3 eV": 0.24, "0 to 1.5 eV": 0.19}, "shares_at_the_fermi_level_percent": {"Np 5f": 91, "F 2p": 6, "U 5f": 1, "Np 6d": 1, "the rest": 1}, "states_at_the_fermi_level_per_eV_per_atom_of_its_element": {"U 6d": 0.005, "U 5f": 0.061, "Np 6d": 0.019, "Np 5f": 2.35, "F 2p": 0.028}}, "ground_state": {"method": "r²SCAN+U", "program": "dft", "energy_above_hull_meV_per_atom": 66, "magnetic_order": "ferromagnetic", "kind_of_order_is_decided_in_this_method": false}, "notes_on_the_results": {"notes": ["Within 1.5 eV of the Fermi level the density of states, per eV and atom and averaged over about 0.1 eV, is highest (1.30) at −1.30 eV. It stays above half of that from −1.58 to −1.12 eV, which reaches beyond those 1.5 eV. Unaveraged, it is under 0.002, as in a gap or a very light band, from about −1.04 to −0.24 eV.", "The remaining notes are on the crystal's structure and ground state.", "The magnetic order is undecided, since the lowest states are too close to rank with confidence.", "The electrons with a U may settle in several states, and this is the lowest that a search found in this cell.", "The ground state's Fermi level lies about 0.2 eV above a gap of about 0.8 eV, with 2 electrons between them for every 28 atoms, and about 0.2 eV below a gap of about 0.7 eV, with 2 holes between them for every 28 atoms.", "The crystal comes out as a metal with its U, which suits insulators: a U favours moments, and an order of charges or orbitals that would open a gap can be missed."]}, "run_times": {"this_property": ["r²SCAN+U single point with density of states (28 atoms, 6×6×6 k-mesh, 10×10×10 k-mesh for the density of states, spin-polarised): 7.0 min on 16 vCPUs (Intel Xeon)."]}}